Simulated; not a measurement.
{"formula": "PbSe", "space_group": "Fm-3m", "property": "relaxed structure and ground state", "method": {"name": "PBE", "program": "VASP 6.6.1", "in_general": "The crystal is relaxed with density functional theory in VASP, a plane-wave PAW code, using PBE, a GGA functional, with spin. DFT starts from a learned potential's guess (PET-MAD or PET-OMat) where that lies near the starting structure, and from the starting structure too where the guess goes far. A few collinear magnetic orders are tried wherever a moment survives, and the relaxation keeps the starting symmetry unless such an order lowers it. All this is at 0 K, for perfectly ordered crystals, without zero-point energy, spin–orbit coupling, a Hubbard U or long-range dispersion forces. VASP gives the energies, forces and stresses, and our own optimiser moves the atoms and the cell, with the stress corrected for the finite cutoff.", "caveats": ["Spin–orbit coupling, which is left out, may narrow or close this gap. In our tests on 186 insulators with lead, pooled over methods from PBE and r²SCAN to hybrids and G₀W₀, it took 0.3 eV off the gap in the median, and up to 1.4."]}, "values": {"volume_Å3_per_atom": 30.0, "density_g_per_cm3": 7.92, "formation_energy_eV_per_atom": -0.563, "band_gap_eV": 0.43, "least_direct_gap_eV": 0.43, "magnetic_order": "none"}, "structure": {"cell": {"a": 6.215}, "sites": [["Pb", "4a", 0, 0, 0], ["Se", "4b", 0.5, 0.5, 0.5]], "relaxed_in": "PBE", "starting_structure": "a measured one from the Crystallography Open Database", "before_relaxation": {"space_group": "Fm-3m", "cell": {"a": 6.121}, "sites": [["Pb", "4a", 0, 0, 0], ["Se", "4b", 0.5, 0.5, 0.5]]}}, "measured": ["Measured at 298 K: a = 6.121 Å (Noda et al., Acta Crystallographica C, 1987; COD 9011360). The relaxed volume is 4.7% larger."], "notes_on_the_results": {"notes": ["Relaxed PbSe: space group Fm-3m, 2 atoms in the primitive cell, 30.00 Å³ per atom, 7.92 g/cm³", "Neighbours: Pb has 6 Se at 3.11 Å [PbSe₆ octahedron]. Se has 6 Pb at 3.11 Å.", "Formation energy: −0.563 eV per atom, from fcc Pb (space group Fm-3m) and trigonal Se (space group P3_121).", "Magnetism: no moments survive from a start with parallel spins.", "Band gap (PBE): 0.43 eV, direct, at L. Spin–orbit coupling, which is left out, may narrow or close this gap. In our tests on 186 insulators with lead, pooled over methods from PBE and r²SCAN to hybrids and G₀W₀, it took 0.3 eV off the gap in the median, and up to 1.4."]}, "run_times": {"this_calculation": ["VASP, PBE single point, 2 runs (2 atoms): 7 s (7×7×7 k-mesh) and 10 s (5×5×5 k-mesh, spin-polarised, light settings) on 16 vCPUs.", "The learned potential PET-OMat, finite-difference Hessian to precondition DFT's relaxation (2 atoms): 9 s on 4 vCPUs (AMD EPYC).", "VASP, PBE relaxation (2 atoms, 5×5×5 k-mesh, 2 steps): 10 s on 16 vCPUs (Intel Xeon).", "VASP, PBE single point with band energies (2 atoms, 7×7×7 k-mesh, bands at 76 k-points): 20 s on 16 vCPUs (AMD EPYC).", "Together these used 13 vCPU-minutes."]}}